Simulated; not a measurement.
{"formula": "Y3MgAl", "space_group": "Cmcm", "property": "magnetic ground state among collinear orders", "method": {"name": "r²SCAN", "program": "dft", "known_error": "On metals with no moment on V to Ni or in an f shell in our tests, it told rightly whether a magnet has a net moment or is an antiferromagnet in 4 of 7, gave moments to 7 of 18 that have no magnetic order, and made weak magnets' moments several times too large. Its competing phases and elements may have used one too. Put on one zero, their energies agreed within 0.13 meV per atom in nine of ten, but about one magnetic run in fifty ended in another state."}, "notes": ["The moments are spins alone, and a site's is that within a sphere whose radius is about 0.4 of its atom's shortest bond.", "A label such as Y1 counts that element's sites, in the structure's order.", "r²SCAN can give a metal moments that are too large, or that the real one lacks, and can choose the wrong order."], "caution": "Some of these results are doubtful; see the notes after them.", "structure": {"cell": {"a": 5.183, "b": 19.954, "c": 5.215}, "sites": [["Y", "4c", 0, 0.0628, 0.25], ["Y", "4c", 0, 0.25, 0.25], ["Y", "4c", 0, 0.4372, 0.25], ["Mg", "4c", 0, 0.8429, 0.25], ["Al", "4c", 0, 0.6591, 0.25]], "relaxed_in": "r²SCAN", "starting_structure": "a calculated one from the Alexandria database"}, "values": {"magnetic_order": "antiferromagnetic", "kind_of_order_is_decided_in_this_method": true, "net_moment_μB_per_formula_unit": 0.0, "site_moments_μB": {"Y1": [0.3, -0.3], "Y2": [0.04, -0.04]}, "list_of_orders": [{"order": "the ground state's order (spins opposed in half of the Y1–Y1 pairs at 5.23 Å)", "energy_meV_per_magnetic_atom": -11.8}, {"order": "parallel spins (0.3 μB on Y)", "energy_meV_per_magnetic_atom": 0}, {"order": "spins opposed in half of the Y3–Y3 pairs at 3.56 Å, all of the Y1–Y1 pairs at 5.23 Å, all of the Y3–Y3 pairs at 5.23 Å and none of the Y1–Y3 pairs at 7.44 Å", "energy_meV_per_magnetic_atom": 11.1}]}, "ground_state": {"method": "r²SCAN", "program": "dft", "energy_above_hull_meV_per_atom": 13}, "notes_on_the_results": {"notes": ["By their coarse meshes of k-points, the list's energies can be several meV off.", "Spins are parallel out to 3.62 Å, and opposed in all of the Y1–Y1 pairs at 5.18 Å and in none at 5.22 Å.", "This is the lowest state found from 21 collinear starts. The list's distances and energies, per magnetic atom, are from rougher runs with fewer k-points, on the structure relaxed from parallel spins. With the two compared states relaxed and with the full k-points, this state lies 17.9 meV per magnetic atom below parallel spins. The list leaves out further states, from +15.1 up. The atoms that count as magnetic here are 1/3 of the Y."]}}